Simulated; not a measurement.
{"formula": "BaTbAgS3", "space_group": "C2/m", "property": "lattice thermal conductivity", "of": {"temperature_K": 600}, "method": {"name": "the phonons' Boltzmann equation with three-phonon, four-phonon and isotope scattering, and wave-like tunnelling between branches, on forces from r²SCAN+rVV10", "program": "Our DFT code, phono3py 4.13 and FourPhonon 1.3, with our own scripts for the force constants", "known_error": "In our tests near 300 K, some in PBEsol, crystals that were too anharmonic for this method or had imaginary modes came out at 0.3 to 4 times the measured value."}, "notes": ["The crystal is taken as perfectly ordered, and any mixing of its elements on one kind of site, as in a solid solution, would usually lower the conductivity, and greatly if their masses differ widely.", "Wavevectors q are in the reciprocal axes of the conventional cell.", "Our tests of these vibrations against measurement had no crystal with a partly filled 4f shell in the core.", "The remaining notes are on the crystal's structure and ground state.", "A real form can lie above another if it is made at high pressure or temperature. DFT can also misrank two forms, as r²SCAN puts rutile above anatase, and hcp Co above bcc.", "Tb is calculated as trivalent, with its 4f electrons held in the core, so their moment and levels are left out. Its PAW file is pslibrary's, regenerated with an added f projector that was set by agreement with VASP.", "r²SCAN+rVV10 puts Cu's and Ag's filled d levels too high, so such a compound's gap is typically 0.6 to 1.1 eV too narrow, and can close."], "caution": "Some of these results are doubtful; see the notes after them.", "structure": {"cell": {"a": 17.476, "b": 4.049, "c": 8.521, "beta": 102.96}, "sites": [["Ag", "4i", 0.0196, 0, 0.7099], ["Ba", "4i", 0.3649, 0, 0.929], ["Tb", "4i", 0.3364, 0, 0.4178], ["S", "2a", 0, 0, 0], ["S", "2d", 0, 0.5, 0.5], ["S", "4i", 0.1736, 0, 0.368], ["S", "4i", 0.1768, 0, 0.8058]], "relaxed_in": "r²SCAN+rVV10", "starting_structure": "a calculated one from the Materials Project"}, "values": {"conductivity_W_per_m_K": null}, "ground_state": {"method": "r²SCAN+rVV10", "program": "our DFT code", "energy_above_hull_meV_per_atom": 21, "magnetic_order_without_4f_moments": "none"}, "notes_on_the_results": {"notes": ["The conductivity isn't settled, since at 600 K the calculated widths of its phonons are on average 29.8% of their frequencies, counting none as over 100%, and we trust this perturbation theory only up to 8%. Without four-phonon scattering, whose calculated rates are unsure once they are so high, the mean width would be 19.6%. The fitted force constants give no imaginary phonon.", "The solution itself came to 0.39 W/(m K), as a mean over directions. That and the figures below may be far off, and count as no values. In our tests, crystals that were too anharmonic mostly came out at 0.4 to 0.9 times their measured conductivities, but CuI at 4 times. The force constants were fitted to the forces in 118 randomly displaced supercells, with Born charges found by perturbation theory in our DFT code with r²SCAN.", "By direction, the solution came to 0.35 W/(m K) along a, 0.45 along b and 0.38 along c.", "The heat capacity is 1.67 MJ/(m³ K). In displacements as large as classical thermal motion's, the cubic forces are 29% of the harmonic ones. The strongest bonds set that figure, which says little of a loosely held atom. Over all the modes, most of which carry little heat, the phonons' widths are on average 29.8% of their frequencies, and would be 19.6% without four-phonon scattering. Four-phonon collisions make 35% of the scattering of those that carry the heat.", "Half of the heat is carried by phonons below 81 cm⁻¹, and nine tenths below 141, in a spectrum that reaches 302. Half is carried by free paths of over 0.83 nm, in modes that hold 5.2% of the heat capacity. Half is carried by phonons that are faster than 1.3 km/s, and half by those that live longer than 0.68 ps. These medians follow whichever modes still carry the heat, so more scattering can raise them.", "By frequency, in steps of 25 cm⁻¹ from zero, the shares of the heat are 10, 15, 19, 17, 19, 10, 0, 1, 3 and 2%, with 3% above 250. By branch, counted from the lowest at each wavevector, the first 6 carry 2, 11, 2, 9, 3 and 2%, and the other 30 together 70%.", "These are the 8 modes with the largest shares of the heat on this mesh of 714 wavevectors, each with its number of equivalent wavevectors, its frequency, speed and lifetime, and their joint share: branch 4 at q = (0, 0, 1/7), ×2, 24 cm⁻¹, 4.0 km/s, 3.6 ps, 2.9%; branch 2 at q = (0, 1/17, 0), ×2, 13 cm⁻¹, 2.6 km/s, 8.0 ps, 2.1%; branch 4 at q = (1/3, 0, −1/7), ×2, 31 cm⁻¹, 3.8 km/s, 2.6 ps, 1.9%; branch 4 at q = (0, 1/17, 1/7), ×4, 35 cm⁻¹, 4.0 km/s, 0.92 ps, 1.2%; branch 4 at q = (1/3, 0, 0), ×2, 28 cm⁻¹, 3.9 km/s, 1.2 ps, 1.0%; branch 4 at q = (1/3, 1/17, −1/7), ×4, 38 cm⁻¹, 3.4 km/s, 0.97 ps, 1.0%; branch 1 at q = (0, 1/17, 0), ×2, 11 cm⁻¹, 2.2 km/s, 3.5 ps, 0.7%; branch 2 at q = (1/3, 1/17, −1/7), ×4, 21 cm⁻¹, 2.0 km/s, 1.9 ps, 0.6%. The modes nearest Γ also stand for the longer waves that the mesh misses, so their shares, and those of the lowest frequencies, depend on the mesh. The four-phonon rates are sampled at random, so the lifetime and share of a mode that is scattered mostly that way can be far off.", "It would be 38% higher without four-phonon scattering, the same with one isotope of each element, and the same by relaxation times. Tunnelling between modes gives 63% of it, or 0.25 W/(m K), which is left out of the shares of the heat above. Our own correction for the longest sound waves, which phono3py's mesh samples poorly, gives 2% of the conductivity. In grains of 100 nm, whose walls scatter every phonon, it is 0.39 W/(m K), or 100% as much. That includes 0.25 W/(m K) of tunnelling, which was calculated again with the walls' scattering added to the modes' widths. Of the heat in those grains, tunnelling aside, half is carried below 82 cm⁻¹ and nine tenths below 143, and the lowest three branches carry 15%. With tunnelling, the conductivity within such a grain is 0.35 W/(m K) along a, 0.45 along b and 0.38 along c. Tunnelling isn't calculated again for the mean values without four-phonon scattering and with one isotope of each element, but is held at 0.25 W/(m K).", "By the fitted force constants, the lowest optical mode at Γ is 19 cm⁻¹, moving the atoms mostly along b, with 76% of its kinetic energy on Ag and 11% on Tb; and the lowest mode of the waves that double the cell, at q = (1/2, 1/2, 1/2), is 6 cm⁻¹, moving the atoms mostly along b, with 94% of its kinetic energy on Ag. Under 40 cm⁻¹ the fit can be off by tens of cm⁻¹, and can hide a weak instability. A mode can be low because its atoms are heavy, so these shares needn't show which atom is held most loosely.", "At 600 K its phonons are strongly damped. Heat then also shifts their frequencies, which is left out, and can change the value by a third or more. The 4f levels of Tb, which scatter phonons and hold heat in a real crystal, are left out.", "In its harmonic spectrum, by frozen waves, a mode at Γ or on the zone's boundary is too soft, beside the calculation's noise, to be sure of its frequency or that it's real.", "The remaining notes are on the crystal's structure and ground state.", "The crystal lies 21 meV per atom above another structure of this formula, one from OQMD in space group Cmcm."]}, "run_times": {"this_property": ["Drawing of randomly displaced supercells: 2 s on 4 vCPUs (AMD EPYC).", "Our DFT code, r²SCAN+rVV10 single point, 122 runs: from 6 s (36 atoms, 2×2×2 k-mesh) to 39 s (60 atoms, 18 k-points) on 16 vCPUs, summing to 29 min.", "Our DFT code, r²SCAN DFPT permittivity and Born charges with their ground state (12 atoms, 96 k-points, 1,024-point k-mesh for the field's response in a reduced basis, 1,600-point k-mesh for the sum of the electric susceptibility): 12 min on 16 vCPUs (AMD EPYC).", "phono3py and FourPhonon, phonon Boltzmann transport with three-phonon scattering and randomly sampled four-phonon processes, after a fit of force constants to given forces (12 atoms, 714 three-phonon q-points): 6.2 min on 16 vCPUs (AMD EPYC).", "Together these used 12 vCPU-hours."]}}